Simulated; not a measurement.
{"material": "amorphous Si₇₅Zr₂₅ oxynitride with 62% N", "nominal_atomic_percent": {"N": 37.46, "O": 22.96, "Si": 29.68, "Zr": 9.89}, "how_its_cells_were_made": "The learned potential PET-MAD-S 1.6 cooled 6 melts of about 101 atoms (starting temperature 3600 to 4200 K) at 80 to 92 K/ps, with its pressure corrected to DFT's, to 45% of their starting temperature, and then to 300 K in a few ps. VASP, in r²SCAN+rVV10 without spin, then relaxed each glass's atoms and volume at 0 K. Springs kept the hot anions from pairing. So fast a quench leaves more disorder than a real glass has, and the composition may really crystallise or unmix.", "cell": "Number 3 of 6. One cell's values scatter about the glass's.", "atoms_in_the_cell": {"N": 38, "O": 23, "Si": 30, "Zr": 10}, "structure": {"method": "A learned potential's quench, last relaxed in r²SCAN+rVV10 by our DFT code.", "cubic_cell_side_angstrom": 10.703, "positions_angstrom": {"N": [[6.56, 9.56, 5.9], [5.79, 1.37, 4.69], [3.14, 4.03, 8.53], [5.27, 7.9, 0.4], [6.28, 5.61, 1.84], [4.37, 10.14, 3.93], [8.57, 3.16, 10.38], [0.59, 9.55, 1.15], [5.66, 2.81, 2.3], [0.68, 10.19, 8.19], [9.79, 6.69, 0.27], [2.82, 0.37, 1.68], [2.31, 3.07, 3.31], [8.51, 1.37, 1.9], [0.44, 0.87, 3.15], [8.74, 8.88, 9.56], [9.48, 5.5, 5.5], [9.91, 6.54, 8.11], [9.65, 9.58, 4.06], [7.23, 9.9, 3.47], [2.59, 6.19, 3.65], [2.18, 9.03, 3.57], [9.78, 0.62, 10.33], [0.26, 4.57, 9.74], [4.73, 5.38, 7.19], [0.21, 7.32, 2.92], [1.87, 1.46, 9.75], [2.59, 7.7, 1.31], [4.16, 7.67, 5.4], [7.42, 3.99, 3.93], [10.3, 2.22, 8.27], [4.65, 4.88, 4.01], [7.91, 0.23, 8.0], [5.61, 8.95, 8.37], [8.98, 1.33, 5.1], [4.26, 1.77, 10.29], [3.22, 9.52, 10.23], [8.86, 5.87, 2.82]], "O": [[10.17, 3.5, 3.65], [0.73, 0.37, 5.72], [5.3, 0.72, 7.34], [0.77, 8.4, 6.22], [7.38, 6.44, 7.05], [0.22, 2.71, 1.23], [6.83, 2.77, 6.77], [7.27, 6.57, 10.18], [2.92, 9.87, 6.28], [4.14, 2.73, 6.27], [5.05, 5.17, 10.14], [1.09, 7.59, 9.64], [3.93, 7.11, 8.85], [5.07, 7.55, 3.06], [8.97, 8.82, 6.3], [8.79, 4.19, 7.84], [2.52, 3.77, 0.34], [2.49, 4.51, 5.7], [7.93, 7.59, 4.56], [7.13, 0.11, 10.58], [0.69, 5.15, 1.66], [8.15, 8.36, 1.34], [5.3, 0.35, 1.66]], "Si": [[2.87, 4.52, 4.08], [5.99, 4.37, 2.97], [0.37, 0.93, 9.09], [5.53, 1.94, 6.3], [3.6, 4.15, 6.83], [10.29, 0.37, 4.6], [6.37, 10.2, 7.51], [4.21, 6.58, 4.08], [3.37, 9.14, 4.88], [3.06, 0.53, 10.63], [1.48, 10.31, 2.41], [8.05, 9.24, 4.93], [1.71, 8.57, 0.18], [0.69, 2.61, 2.99], [8.98, 4.71, 4.04], [8.36, 10.54, 9.6], [0.96, 4.08, 0.5], [10.7, 6.28, 9.58], [2.98, 2.83, 9.75], [9.34, 2.01, 0.59], [9.64, 3.57, 9.13], [8.81, 5.67, 7.08], [10.17, 6.24, 1.87], [5.88, 6.27, 0.33], [1.86, 7.47, 2.81], [5.93, 10.36, 4.49], [8.44, 7.61, 10.58], [1.35, 9.91, 6.66], [4.56, 8.47, 9.64], [4.18, 5.43, 8.8]], "Zr": [[10.15, 7.44, 4.8], [7.58, 1.98, 3.67], [4.22, 9.1, 1.84], [5.55, 7.31, 6.96], [4.15, 1.54, 3.02], [8.63, 1.96, 7.02], [7.17, 7.3, 2.74], [9.97, 8.61, 7.94], [6.13, 1.74, 0.52], [9.22, 10.1, 1.97]]}}, "density": {"method": "The volume that VASP's r²SCAN+rVV10 gave after the learned potential's quench.", "known_error": "It was 4% from the measured density (root mean square) in 45 oxide glasses and dense films.", "g_per_cm3": 3.6}, "thermal_conductivity": {"method": "Calculated by the harmonic theory of Allen and Feldman, in r²SCAN+rVV10 without spin, by our plane-wave PAW DFT code. That relaxed the cell's atoms again at its volume, to 0.003 eV/Å, and found its force constants by perturbation theory, at 500 eV and Γ. They were interpolated to 4×4×4 wavevectors, with the long-ranged forces of the Born charges. A mode's diffusivity sums its couplings to the others by the heat flux, and we gave that sum's delta function a Gaussian's standard deviation of 1.6 meV, which is four spacings of the lower half of the modes. The modes have Bose–Einstein statistics, and the structure is frozen at every temperature. Anharmonicity, the long free paths of sound waves, any electrons' heat and a film's interfaces are left out.", "known_error": "It usually reads low, and it failed its check on films. For about 55 bulk oxide glasses at room temperature, it gave a median 0.8 of the measured value, and 0.65 to 1.1 for eight in ten. About a quarter of those were measured as diffusivities, which we multiplied by our own heat capacities. For 19 oxide and nitride films the median was 0.8 too, but that range was 0.5 to 1.6, and it predicted the changes between one laboratory's films no better than assuming none. In–Zn and In–Ga–Zn oxides read 0.45 to 0.75, and no oxide of Hf or Zr could be checked. Other temperatures are nearly unchecked, and the cold values can be much lower still, as Si₃N₄'s was at 100 K.", "at_300_k_w_per_m_k": 0.971, "along_x_y_and_z_at_300_k_w_per_m_k": [0.85, 1.05, 1.01], "by_temperature_w_per_m_k": {"100 K": 0.405, "150 K": 0.608, "200 K": 0.763, "250 K": 0.881, "300 K": 0.971, "400 K": 1.09, "500 K": 1.17, "600 K": 1.22}}, "dielectric_response": {"method": "Perturbation theory in r²SCAN+rVV10 by our DFT code, on a shifted 2×2×2 mesh, with the ions' part from the harmonic modes at Γ. One soft mode can dominate that part in a cell.", "known_error": "These weren't themselves checked against measurements. In 356 oxide cells both constants were a median 2% above those of a method in VASP, whose static constant erred by about 25% against measured oxides. That one was 1.6 to 1.8 times too high for five of nine films with much La or Zr, and only 0.4 to 0.6 of the four highest measured constants, those of Nb₂O₅, SrTa₂O₆, LaLuO₃ and a bismuth borate.", "electronic_dielectric_constant": 4.19, "static_dielectric_constant": 12.5, "mean_born_charges_e": {"N": -2.55, "O": -2.12, "Si": 3.34, "Zr": 4.54}}, "run_times": ["r²SCAN+rVV10 relaxation, perturbation theory with a field and Allen–Feldman sums in our DFT code (101 atoms): 412 s on 16 vCPUs (AMD EPYC)."]}